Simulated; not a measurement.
{"series": "Dopants on 3.12% of the C sites of 3C-SiC (1.5×10²¹ cm⁻³)", "what_changes": "the dopant", "about": "These values are gathered from the members' own records, and the series may have further members that aren't given here. A pair of members is compared in the methods that have both. The methods disagree on it if two put it in opposite orders, each by more than any stated margin, and it's otherwise too close to tell if one is within that margin. Signs are counted likewise. A percentage is null where the mean size is within the margin. Agreement between methods doesn't show that they're right.", "quantities": [{"quantity": "free electrons for each dopant, with holes negative", "methods_and_checks": ["Plane-wave PAW calculations in VASP 6.6.1 (our patched build) of ordered supercells with the undoped lattice, on r²SCAN's structures (with rVV10 in a layered host), with no spin–orbit coupling. Our own script unfolds their bands onto the host's."], "members": [{"member": "Be", "note": "It lowers its site's symmetry to the point group -42m. Another site or form lies close, and the other methods might prefer it. In HSE06, r²SCAN, TASK and LAK it has a moment. In HSE06, r²SCAN, TASK and LAK a band edge isn't well defined.", "HSE06": 0.0, "r²SCAN": 0.0, "TASK": 0.0, "LAK": 0.0}, {"member": "B", "note": "In HSE06, TASK and LAK it has a moment. In HSE06, TASK and LAK its carriers are neither clearly free nor clearly bound. In HSE06, TASK and LAK a band edge isn't well defined. In r²SCAN it mixes so much with the band that its mass is rough.", "r²SCAN": -1.0}, {"member": "N", "HSE06": 1.0, "r²SCAN": 1.0, "TASK": 1.0, "LAK": 1.0}, {"member": "O", "note": "It lowers its site's symmetry to the point group 3m. Another site or form lies close, and the other methods might prefer it.", "HSE06": 2.0, "r²SCAN": 2.0, "TASK": 2.0, "LAK": 2.0}, {"member": "Mg", "note": "It lowers its site's symmetry to the point group 3m. Another site or form lies close, and the other methods might prefer it. In r²SCAN a band edge isn't well defined. In HSE06, TASK and LAK other states lie between the host's edges, so the cell's own gap is narrower.", "HSE06": 0.0, "r²SCAN": 0.0, "TASK": 0.0, "LAK": 0.0}, {"member": "Al", "note": "In HSE06, r²SCAN, TASK and LAK it has a moment. In HSE06, r²SCAN, TASK and LAK a band edge isn't well defined.", "HSE06": 0.0, "r²SCAN": 0.0, "TASK": 0.0, "LAK": 0.0}, {"member": "P", "HSE06": 1.0, "r²SCAN": 1.0, "TASK": 1.0, "LAK": 1.0}, {"member": "S", "note": "In HSE06, r²SCAN, TASK and LAK its effect on the Fermi level is uncertain. In HSE06, r²SCAN, TASK and LAK it mixes so much with the band that its mass is rough.", "HSE06": 2.0, "r²SCAN": 2.0, "TASK": 2.0, "LAK": 2.0}, {"member": "Ti", "note": "It lowers its site's symmetry to the point group 3m. In HSE06, r²SCAN, TASK and LAK a band edge isn't well defined.", "HSE06": 0.0, "r²SCAN": 0.0, "TASK": 0.0, "LAK": 0.0}, {"member": "V", "note": "It lowers its site's symmetry to the point group 3m. In HSE06, r²SCAN, TASK and LAK it has a moment. In r²SCAN its carriers are neither clearly free nor clearly bound. In HSE06, r²SCAN, TASK and LAK a band edge isn't well defined.", "HSE06": 0.0, "TASK": 0.0, "LAK": 0.0}, {"member": "Mn", "note": "It lowers its site's symmetry to the point group m. Another site or form lies close, and the other methods might prefer it. In HSE06, r²SCAN, TASK and LAK it has a moment. In HSE06, r²SCAN, TASK and LAK a band edge isn't well defined.", "HSE06": 0.0, "r²SCAN": 0.0, "TASK": 0.0, "LAK": 0.0}, {"member": "Zn", "note": "In HSE06, r²SCAN, TASK and LAK it has a moment. In HSE06, r²SCAN, TASK and LAK a band edge isn't well defined.", "HSE06": 0.0, "r²SCAN": 0.0, "TASK": 0.0, "LAK": 0.0}, {"member": "Ga", "note": "In HSE06, r²SCAN, TASK and LAK it has a moment. In HSE06, r²SCAN, TASK and LAK a band edge isn't well defined.", "HSE06": 0.0, "r²SCAN": 0.0, "TASK": 0.0, "LAK": 0.0}, {"member": "Ge", "note": "In HSE06, r²SCAN, TASK and LAK a band edge isn't well defined.", "HSE06": 0.0, "r²SCAN": 0.0, "TASK": 0.0, "LAK": 0.0}, {"member": "As", "note": "In HSE06, r²SCAN, TASK and LAK its effect on the Fermi level is uncertain.", "HSE06": 1.0, "r²SCAN": 1.0, "TASK": 1.0, "LAK": 1.0}, {"member": "Se", "note": "In r²SCAN and TASK its effect on the Fermi level is uncertain. In HSE06, r²SCAN, TASK and LAK it mixes so much with the band that its mass is rough.", "HSE06": 2.0, "r²SCAN": 2.0, "TASK": 2.0, "LAK": 2.0}, {"member": "Cd", "note": "In HSE06, r²SCAN, TASK and LAK it has a moment. In r²SCAN, TASK and LAK its carriers are neither clearly free nor clearly bound. In TASK and LAK a band edge isn't well defined. In HSE06 other states lie between the host's edges, so the cell's own gap is narrower.", "HSE06": 0.0}, {"member": "In", "note": "In HSE06, r²SCAN, TASK and LAK it has a moment. In TASK and LAK a band edge isn't well defined.", "HSE06": 0.0, "r²SCAN": 0.0, "TASK": 0.0, "LAK": 0.0}, {"member": "Sn", "note": "In HSE06, r²SCAN, TASK and LAK a band edge isn't well defined.", "HSE06": 0.0, "r²SCAN": 0.0, "TASK": 0.0, "LAK": 0.0}, {"member": "Sb", "note": "In r²SCAN and TASK its effect on the Fermi level is uncertain.", "HSE06": 1.0, "r²SCAN": 1.0, "TASK": 1.0, "LAK": 1.0}, {"member": "Te", "note": "In HSE06, r²SCAN, TASK and LAK it mixes so much with the band that its mass is rough.", "HSE06": 2.0, "r²SCAN": 2.0, "TASK": 2.0, "LAK": 2.0}, {"member": "Tl", "note": "In HSE06, r²SCAN, TASK and LAK it has a moment. In HSE06, r²SCAN, TASK and LAK a band edge isn't well defined.", "HSE06": 0.0, "r²SCAN": 0.0, "TASK": 0.0, "LAK": 0.0}, {"member": "Pb", "note": "In HSE06, r²SCAN, TASK and LAK a band edge isn't well defined.", "HSE06": 0.0, "r²SCAN": 0.0, "TASK": 0.0, "LAK": 0.0}, {"member": "Bi", "note": "In HSE06, r²SCAN, TASK and LAK a band edge isn't well defined. In HSE06, r²SCAN, TASK and LAK it mixes so much with the band that its mass is rough.", "HSE06": 1.0, "r²SCAN": 1.0, "TASK": 1.0, "LAK": 1.0}], "agreement": {"margin": 0.15, "all methods": {"on_each_member's_sign": {"agree": 9, "disagree": 0, "too_close_to_tell": 13}, "on_each_pair's_order": {"agree": 137, "disagree": 0, "too_close_to_tell": 94}}, "r²SCAN against HSE06": {"on_each_member's_sign": {"agree": 9, "disagree": 0, "too_close_to_tell": 12}, "on_each_pair's_order": {"agree": 128, "disagree": 0, "too_close_to_tell": 82}, "mean_difference": 0.0, "mean_absolute_difference_as_percent_of_the_mean_size": 0.0, "mean_absolute_difference_in_changes_between_members_as_percent_of_their_mean_size": 0.0}, "TASK against HSE06": {"on_each_member's_sign": {"agree": 9, "disagree": 0, "too_close_to_tell": 13}, "on_each_pair's_order": {"agree": 137, "disagree": 0, "too_close_to_tell": 94}, "mean_difference": 0.0, "mean_absolute_difference_as_percent_of_the_mean_size": 0.0, "mean_absolute_difference_in_changes_between_members_as_percent_of_their_mean_size": 0.0}, "LAK against HSE06": {"on_each_member's_sign": {"agree": 9, "disagree": 0, "too_close_to_tell": 13}, "on_each_pair's_order": {"agree": 137, "disagree": 0, "too_close_to_tell": 94}, "mean_difference": 0.0, "mean_absolute_difference_as_percent_of_the_mean_size": 0.0, "mean_absolute_difference_in_changes_between_members_as_percent_of_their_mean_size": 0.0}}}, {"quantity": "the gap between the cell's own filled and empty bands, at the undoped lattice, in eV", "methods_and_checks": ["Plane-wave PAW calculations in VASP 6.6.1 (our patched build) of ordered supercells with the undoped lattice, on r²SCAN's structures (with rVV10 in a layered host), with no spin–orbit coupling. Our own script unfolds their bands onto the host's. It's over the k-points that were run, and counts the dopant's own bands. It's negative where they overlap, and isn't given where the carriers are clearly free or a band is partly filled."], "members": [{"member": "Be", "note": "It lowers its site's symmetry to the point group -42m. Another site or form lies close, and the other methods might prefer it. In HSE06, r²SCAN, TASK and LAK it has a moment. In HSE06, r²SCAN, TASK and LAK a band edge isn't well defined.", "HSE06": 0.55, "r²SCAN": 0.19, "TASK": 0.169, "LAK": 0.289}, {"member": "B", "note": "In HSE06, TASK and LAK it has a moment. In HSE06, TASK and LAK its carriers are neither clearly free nor clearly bound. In HSE06, TASK and LAK a band edge isn't well defined. In r²SCAN it mixes so much with the band that its mass is rough."}, {"member": "O", "note": "It lowers its site's symmetry to the point group 3m. Another site or form lies close, and the other methods might prefer it."}, {"member": "Mg", "note": "It lowers its site's symmetry to the point group 3m. Another site or form lies close, and the other methods might prefer it. In r²SCAN a band edge isn't well defined. In HSE06, TASK and LAK other states lie between the host's edges, so the cell's own gap is narrower.", "HSE06": 0.575, "r²SCAN": 0.29, "TASK": 0.412, "LAK": 0.508}, {"member": "Al", "note": "In HSE06, r²SCAN, TASK and LAK it has a moment. In HSE06, r²SCAN, TASK and LAK a band edge isn't well defined."}, {"member": "S", "note": "In HSE06, r²SCAN, TASK and LAK its effect on the Fermi level is uncertain. In HSE06, r²SCAN, TASK and LAK it mixes so much with the band that its mass is rough."}, {"member": "Ti", "note": "It lowers its site's symmetry to the point group 3m. In HSE06, r²SCAN, TASK and LAK a band edge isn't well defined.", "HSE06": 0.541, "r²SCAN": 0.164, "TASK": 0.243, "LAK": 0.349}, {"member": "V", "note": "It lowers its site's symmetry to the point group 3m. In HSE06, r²SCAN, TASK and LAK it has a moment. In r²SCAN its carriers are neither clearly free nor clearly bound. In HSE06, r²SCAN, TASK and LAK a band edge isn't well defined.", "HSE06": 0.606, "r²SCAN": 0.062, "TASK": 0.233, "LAK": 0.335}, {"member": "Mn", "note": "It lowers its site's symmetry to the point group m. Another site or form lies close, and the other methods might prefer it. In HSE06, r²SCAN, TASK and LAK it has a moment. In HSE06, r²SCAN, TASK and LAK a band edge isn't well defined.", "HSE06": 0.589, "r²SCAN": 0.145, "TASK": 0.184, "LAK": 0.367}, {"member": "Zn", "note": "In HSE06, r²SCAN, TASK and LAK it has a moment. In HSE06, r²SCAN, TASK and LAK a band edge isn't well defined.", "HSE06": -0.029}, {"member": "Ga", "note": "In HSE06, r²SCAN, TASK and LAK it has a moment. In HSE06, r²SCAN, TASK and LAK a band edge isn't well defined."}, {"member": "Ge", "note": "In HSE06, r²SCAN, TASK and LAK a band edge isn't well defined.", "HSE06": 1.487, "r²SCAN": 1.018, "TASK": 1.223, "LAK": 1.35}, {"member": "As", "note": "In HSE06, r²SCAN, TASK and LAK its effect on the Fermi level is uncertain."}, {"member": "Se", "note": "In r²SCAN and TASK its effect on the Fermi level is uncertain. In HSE06, r²SCAN, TASK and LAK it mixes so much with the band that its mass is rough."}, {"member": "Cd", "note": "In HSE06, r²SCAN, TASK and LAK it has a moment. In r²SCAN, TASK and LAK its carriers are neither clearly free nor clearly bound. In TASK and LAK a band edge isn't well defined. In HSE06 other states lie between the host's edges, so the cell's own gap is narrower.", "HSE06": -0.319}, {"member": "In", "note": "In HSE06, r²SCAN, TASK and LAK it has a moment. In TASK and LAK a band edge isn't well defined."}, {"member": "Sn", "note": "In HSE06, r²SCAN, TASK and LAK a band edge isn't well defined.", "HSE06": 0.833, "r²SCAN": 0.386, "TASK": 0.506, "LAK": 0.633}, {"member": "Sb", "note": "In r²SCAN and TASK its effect on the Fermi level is uncertain."}, {"member": "Te", "note": "In HSE06, r²SCAN, TASK and LAK it mixes so much with the band that its mass is rough."}, {"member": "Tl", "note": "In HSE06, r²SCAN, TASK and LAK it has a moment. In HSE06, r²SCAN, TASK and LAK a band edge isn't well defined."}, {"member": "Pb", "note": "In HSE06, r²SCAN, TASK and LAK a band edge isn't well defined.", "HSE06": 0.518, "r²SCAN": 0.094, "TASK": 0.192, "LAK": 0.293}, {"member": "Bi", "note": "In HSE06, r²SCAN, TASK and LAK a band edge isn't well defined. In HSE06, r²SCAN, TASK and LAK it mixes so much with the band that its mass is rough."}], "agreement": {"margin": 0.01, "all methods": {"on_each_member's_sign": {"agree": 8, "disagree": 0}, "on_each_pair's_order": {"agree": 17, "disagree": 10, "too_close_to_tell": 1}}, "r²SCAN against HSE06": {"on_each_member's_sign": {"agree": 8, "disagree": 0}, "on_each_pair's_order": {"agree": 19, "disagree": 8, "too_close_to_tell": 1}, "mean_difference": -0.419, "mean_absolute_difference_as_percent_of_the_mean_size": 58.8, "mean_absolute_difference_in_changes_between_members_as_percent_of_their_mean_size": 30.7}, "TASK against HSE06": {"on_each_member's_sign": {"agree": 8, "disagree": 0}, "on_each_pair's_order": {"agree": 21, "disagree": 4, "too_close_to_tell": 3}, "mean_difference": -0.317, "mean_absolute_difference_as_percent_of_the_mean_size": 44.5, "mean_absolute_difference_in_changes_between_members_as_percent_of_their_mean_size": 29.7}, "LAK against HSE06": {"on_each_member's_sign": {"agree": 8, "disagree": 0}, "on_each_pair's_order": {"agree": 22, "disagree": 4, "too_close_to_tell": 2}, "mean_difference": -0.197, "mean_absolute_difference_as_percent_of_the_mean_size": 27.6, "mean_absolute_difference_in_changes_between_members_as_percent_of_their_mean_size": 25.7}}}, {"quantity": "the change in the gap between the host's band edges, at the undoped lattice, in eV", "methods_and_checks": ["Plane-wave PAW calculations in VASP 6.6.1 (our patched build) of ordered supercells with the undoped lattice, on r²SCAN's structures (with rVV10 in a layered host), with no spin–orbit coupling. Our own script unfolds their bands onto the host's. None of these functionals has the carriers' dynamical screening, which narrows a real doped crystal's gap, and only the hybrid has part of their exchange. The gap's narrowing by carriers missed our check: for Si in β-Ga₂O₃ and Zn in GaAs, HSE06 gave only about 12% of that inferred from measurements, and the meta-GGAs about 5%. For 11 isovalent dopants in tetrahedral hosts and In₂O₃, HSE06's change of gap, with the lattice free, always had the measured sign, and a median error of 0.02 eV, or 18% (15 to 34% in the meta-GGAs). It missed our check on the differences between one host's dopants. The array's shape matters. For 147 dopants in two shapes of cell, scaled to one concentration, r²SCAN's change of gap differed by a median of 0.012 eV (28% of it), and for one in ten by over 0.04 eV, or more than its own size. The edges are the host's own, at Γ and at X, and each is the mean of any states that the dopant splits, at one k-point of the cell. Its own states, a split-off one or another valley may lie further into the gap."], "members": [{"member": "Be", "note": "It lowers its site's symmetry to the point group -42m. Another site or form lies close, and the other methods might prefer it. In HSE06, r²SCAN, TASK and LAK it has a moment. In HSE06, r²SCAN, TASK and LAK a band edge isn't well defined."}, {"member": "B", "note": "In HSE06, TASK and LAK it has a moment. In HSE06, TASK and LAK its carriers are neither clearly free nor clearly bound. In HSE06, TASK and LAK a band edge isn't well defined. In r²SCAN it mixes so much with the band that its mass is rough.", "r²SCAN": -0.22}, {"member": "N", "HSE06": -0.023, "r²SCAN": 0.01, "TASK": -0.012, "LAK": -0.023}, {"member": "O", "note": "It lowers its site's symmetry to the point group 3m. Another site or form lies close, and the other methods might prefer it.", "HSE06": -0.05, "r²SCAN": 0.007, "TASK": -0.034, "LAK": -0.05}, {"member": "Mg", "note": "It lowers its site's symmetry to the point group 3m. Another site or form lies close, and the other methods might prefer it. In r²SCAN a band edge isn't well defined. In HSE06, TASK and LAK other states lie between the host's edges, so the cell's own gap is narrower.", "HSE06": 0.195, "TASK": 0.205, "LAK": 0.151}, {"member": "Al", "note": "In HSE06, r²SCAN, TASK and LAK it has a moment. In HSE06, r²SCAN, TASK and LAK a band edge isn't well defined."}, {"member": "P", "HSE06": -0.139, "r²SCAN": -0.1, "TASK": -0.139, "LAK": -0.148}, {"member": "S", "note": "In HSE06, r²SCAN, TASK and LAK its effect on the Fermi level is uncertain. In HSE06, r²SCAN, TASK and LAK it mixes so much with the band that its mass is rough.", "HSE06": -0.133, "r²SCAN": -0.068, "TASK": -0.124, "LAK": -0.147}, {"member": "Ti", "note": "It lowers its site's symmetry to the point group 3m. In HSE06, r²SCAN, TASK and LAK a band edge isn't well defined."}, {"member": "V", "note": "It lowers its site's symmetry to the point group 3m. In HSE06, r²SCAN, TASK and LAK it has a moment. In r²SCAN its carriers are neither clearly free nor clearly bound. In HSE06, r²SCAN, TASK and LAK a band edge isn't well defined."}, {"member": "Mn", "note": "It lowers its site's symmetry to the point group m. Another site or form lies close, and the other methods might prefer it. In HSE06, r²SCAN, TASK and LAK it has a moment. In HSE06, r²SCAN, TASK and LAK a band edge isn't well defined."}, {"member": "Zn", "note": "In HSE06, r²SCAN, TASK and LAK it has a moment. In HSE06, r²SCAN, TASK and LAK a band edge isn't well defined."}, {"member": "Ga", "note": "In HSE06, r²SCAN, TASK and LAK it has a moment. In HSE06, r²SCAN, TASK and LAK a band edge isn't well defined."}, {"member": "Ge", "note": "In HSE06, r²SCAN, TASK and LAK a band edge isn't well defined."}, {"member": "As", "note": "In HSE06, r²SCAN, TASK and LAK its effect on the Fermi level is uncertain.", "HSE06": -0.206, "r²SCAN": -0.157, "TASK": -0.196, "LAK": -0.216}, {"member": "Se", "note": "In r²SCAN and TASK its effect on the Fermi level is uncertain. In HSE06, r²SCAN, TASK and LAK it mixes so much with the band that its mass is rough.", "HSE06": -0.173, "r²SCAN": -0.106, "TASK": -0.161, "LAK": -0.191}, {"member": "Cd", "note": "In HSE06, r²SCAN, TASK and LAK it has a moment. In r²SCAN, TASK and LAK its carriers are neither clearly free nor clearly bound. In TASK and LAK a band edge isn't well defined. In HSE06 other states lie between the host's edges, so the cell's own gap is narrower.", "HSE06": 0.364, "r²SCAN": 0.359}, {"member": "In", "note": "In HSE06, r²SCAN, TASK and LAK it has a moment. In TASK and LAK a band edge isn't well defined.", "HSE06": 0.325, "r²SCAN": 0.323}, {"member": "Sn", "note": "In HSE06, r²SCAN, TASK and LAK a band edge isn't well defined."}, {"member": "Sb", "note": "In r²SCAN and TASK its effect on the Fermi level is uncertain.", "HSE06": -0.589, "r²SCAN": -0.519, "TASK": -0.595, "LAK": -0.618}, {"member": "Te", "note": "In HSE06, r²SCAN, TASK and LAK it mixes so much with the band that its mass is rough.", "HSE06": -0.341, "r²SCAN": -0.267, "TASK": -0.335, "LAK": -0.373}, {"member": "Tl", "note": "In HSE06, r²SCAN, TASK and LAK it has a moment. In HSE06, r²SCAN, TASK and LAK a band edge isn't well defined."}, {"member": "Pb", "note": "In HSE06, r²SCAN, TASK and LAK a band edge isn't well defined."}, {"member": "Bi", "note": "In HSE06, r²SCAN, TASK and LAK a band edge isn't well defined. In HSE06, r²SCAN, TASK and LAK it mixes so much with the band that its mass is rough."}], "agreement": {"margin": 0.01, "all methods": {"on_each_member's_sign": {"agree": 9, "disagree": 0, "too_close_to_tell": 2}, "on_each_pair's_order": {"agree": 50, "disagree": 0, "too_close_to_tell": 3}}, "HSE06 against r²SCAN": {"on_each_member's_sign": {"agree": 8, "disagree": 0, "too_close_to_tell": 2}, "on_each_pair's_order": {"agree": 42, "disagree": 0, "too_close_to_tell": 3}, "mean_difference": -0.0447, "mean_absolute_difference_as_percent_of_the_mean_size": 24.1, "mean_absolute_difference_in_changes_between_members_as_percent_of_their_mean_size": 11.1}, "TASK against r²SCAN": {"on_each_member's_sign": {"agree": 6, "disagree": 0, "too_close_to_tell": 2}, "on_each_pair's_order": {"agree": 26, "disagree": 0, "too_close_to_tell": 2}, "mean_difference": -0.0495, "mean_absolute_difference_as_percent_of_the_mean_size": 32.1, "mean_absolute_difference_in_changes_between_members_as_percent_of_their_mean_size": 11.0}, "LAK against r²SCAN": {"on_each_member's_sign": {"agree": 6, "disagree": 0, "too_close_to_tell": 2}, "on_each_pair's_order": {"agree": 25, "disagree": 0, "too_close_to_tell": 3}, "mean_difference": -0.0707, "mean_absolute_difference_as_percent_of_the_mean_size": 45.9, "mean_absolute_difference_in_changes_between_members_as_percent_of_their_mean_size": 16.3}}}, {"quantity": "the change in the gap once the lattice is free, in eV", "methods_and_checks": ["Plane-wave PAW calculations in VASP 6.6.1 (our patched build) of ordered supercells with the undoped lattice, on r²SCAN's structures (with rVV10 in a layered host), with no spin–orbit coupling. Our own script unfolds their bands onto the host's. None of these functionals has the carriers' dynamical screening, which narrows a real doped crystal's gap, and only the hybrid has part of their exchange. The gap's narrowing by carriers missed our check: for Si in β-Ga₂O₃ and Zn in GaAs, HSE06 gave only about 12% of that inferred from measurements, and the meta-GGAs about 5%. For 11 isovalent dopants in tetrahedral hosts and In₂O₃, HSE06's change of gap, with the lattice free, always had the measured sign, and a median error of 0.02 eV, or 18% (15 to 34% in the meta-GGAs). It missed our check on the differences between one host's dopants. The array's shape matters. For 147 dopants in two shapes of cell, scaled to one concentration, r²SCAN's change of gap differed by a median of 0.012 eV (28% of it), and for one in ten by over 0.04 eV, or more than its own size. The edges are the host's own, at Γ and at X, and each is the mean of any states that the dopant splits, at one k-point of the cell. Its own states, a split-off one or another valley may lie further into the gap. To that is added the undoped host's change of gap, in r²SCAN, under the strain that would free the doped cell."], "members": [{"member": "Be", "note": "It lowers its site's symmetry to the point group -42m. Another site or form lies close, and the other methods might prefer it. In HSE06, r²SCAN, TASK and LAK it has a moment. In HSE06, r²SCAN, TASK and LAK a band edge isn't well defined."}, {"member": "B", "note": "In HSE06, TASK and LAK it has a moment. In HSE06, TASK and LAK its carriers are neither clearly free nor clearly bound. In HSE06, TASK and LAK a band edge isn't well defined. In r²SCAN it mixes so much with the band that its mass is rough.", "r²SCAN": -0.215}, {"member": "N", "HSE06": -0.026, "r²SCAN": 0.007, "TASK": -0.015, "LAK": -0.026}, {"member": "O", "note": "It lowers its site's symmetry to the point group 3m. Another site or form lies close, and the other methods might prefer it.", "HSE06": -0.05, "r²SCAN": 0.006, "TASK": -0.035, "LAK": -0.05}, {"member": "Mg", "note": "It lowers its site's symmetry to the point group 3m. Another site or form lies close, and the other methods might prefer it. In r²SCAN a band edge isn't well defined. In HSE06, TASK and LAK other states lie between the host's edges, so the cell's own gap is narrower.", "HSE06": 0.206, "TASK": 0.217, "LAK": 0.162}, {"member": "Al", "note": "In HSE06, r²SCAN, TASK and LAK it has a moment. In HSE06, r²SCAN, TASK and LAK a band edge isn't well defined."}, {"member": "P", "HSE06": -0.128, "r²SCAN": -0.088, "TASK": -0.127, "LAK": -0.137}, {"member": "S", "note": "In HSE06, r²SCAN, TASK and LAK its effect on the Fermi level is uncertain. In HSE06, r²SCAN, TASK and LAK it mixes so much with the band that its mass is rough.", "HSE06": -0.124, "r²SCAN": -0.059, "TASK": -0.115, "LAK": -0.138}, {"member": "Ti", "note": "It lowers its site's symmetry to the point group 3m. In HSE06, r²SCAN, TASK and LAK a band edge isn't well defined."}, {"member": "V", "note": "It lowers its site's symmetry to the point group 3m. In HSE06, r²SCAN, TASK and LAK it has a moment. In r²SCAN its carriers are neither clearly free nor clearly bound. In HSE06, r²SCAN, TASK and LAK a band edge isn't well defined."}, {"member": "Mn", "note": "It lowers its site's symmetry to the point group m. Another site or form lies close, and the other methods might prefer it. In HSE06, r²SCAN, TASK and LAK it has a moment. In HSE06, r²SCAN, TASK and LAK a band edge isn't well defined."}, {"member": "Zn", "note": "In HSE06, r²SCAN, TASK and LAK it has a moment. In HSE06, r²SCAN, TASK and LAK a band edge isn't well defined."}, {"member": "Ga", "note": "In HSE06, r²SCAN, TASK and LAK it has a moment. In HSE06, r²SCAN, TASK and LAK a band edge isn't well defined."}, {"member": "Ge", "note": "In HSE06, r²SCAN, TASK and LAK a band edge isn't well defined."}, {"member": "As", "note": "In HSE06, r²SCAN, TASK and LAK its effect on the Fermi level is uncertain.", "HSE06": -0.191, "r²SCAN": -0.143, "TASK": -0.181, "LAK": -0.201}, {"member": "Se", "note": "In r²SCAN and TASK its effect on the Fermi level is uncertain. In HSE06, r²SCAN, TASK and LAK it mixes so much with the band that its mass is rough.", "HSE06": -0.16, "r²SCAN": -0.093, "TASK": -0.148, "LAK": -0.178}, {"member": "Cd", "note": "In HSE06, r²SCAN, TASK and LAK it has a moment. In r²SCAN, TASK and LAK its carriers are neither clearly free nor clearly bound. In TASK and LAK a band edge isn't well defined. In HSE06 other states lie between the host's edges, so the cell's own gap is narrower.", "HSE06": 0.383, "r²SCAN": 0.378}, {"member": "In", "note": "In HSE06, r²SCAN, TASK and LAK it has a moment. In TASK and LAK a band edge isn't well defined.", "HSE06": 0.347, "r²SCAN": 0.345}, {"member": "Sn", "note": "In HSE06, r²SCAN, TASK and LAK a band edge isn't well defined."}, {"member": "Sb", "note": "In r²SCAN and TASK its effect on the Fermi level is uncertain.", "HSE06": -0.567, "r²SCAN": -0.497, "TASK": -0.573, "LAK": -0.596}, {"member": "Te", "note": "In HSE06, r²SCAN, TASK and LAK it mixes so much with the band that its mass is rough.", "HSE06": -0.321, "r²SCAN": -0.246, "TASK": -0.315, "LAK": -0.352}, {"member": "Tl", "note": "In HSE06, r²SCAN, TASK and LAK it has a moment. In HSE06, r²SCAN, TASK and LAK a band edge isn't well defined."}, {"member": "Pb", "note": "In HSE06, r²SCAN, TASK and LAK a band edge isn't well defined."}, {"member": "Bi", "note": "In HSE06, r²SCAN, TASK and LAK a band edge isn't well defined. In HSE06, r²SCAN, TASK and LAK it mixes so much with the band that its mass is rough."}], "agreement": {"margin": 0.01, "all methods": {"on_each_member's_sign": {"agree": 9, "disagree": 0, "too_close_to_tell": 2}, "on_each_pair's_order": {"agree": 50, "disagree": 0, "too_close_to_tell": 3}}, "HSE06 against r²SCAN": {"on_each_member's_sign": {"agree": 8, "disagree": 0, "too_close_to_tell": 2}, "on_each_pair's_order": {"agree": 42, "disagree": 0, "too_close_to_tell": 3}, "mean_difference": -0.0447, "mean_absolute_difference_as_percent_of_the_mean_size": 24.8, "mean_absolute_difference_in_changes_between_members_as_percent_of_their_mean_size": 11.3}, "TASK against r²SCAN": {"on_each_member's_sign": {"agree": 6, "disagree": 0, "too_close_to_tell": 2}, "on_each_pair's_order": {"agree": 26, "disagree": 0, "too_close_to_tell": 2}, "mean_difference": -0.0495, "mean_absolute_difference_as_percent_of_the_mean_size": 34.8, "mean_absolute_difference_in_changes_between_members_as_percent_of_their_mean_size": 11.9}, "LAK against r²SCAN": {"on_each_member's_sign": {"agree": 6, "disagree": 0, "too_close_to_tell": 2}, "on_each_pair's_order": {"agree": 25, "disagree": 0, "too_close_to_tell": 3}, "mean_difference": -0.0706, "mean_absolute_difference_as_percent_of_the_mean_size": 49.6, "mean_absolute_difference_in_changes_between_members_as_percent_of_their_mean_size": 17.2}}}, {"quantity": "the lattice's mean linear strain over the dopants' density, in Å³", "methods_and_checks": [{"for": ["Be", "B", "N", "O", "Mg", "Al", "P", "S", "Ti", "Mn", "Zn", "Ga", "Ge", "As", "Se", "Cd", "In", "Sn", "Sb", "Te", "Tl", "Pb", "Bi"], "about": "r²SCAN in VASP 6.6.1 (our patched build): the stress of an ordered supercell, relaxed at the undoped lattice, over the host's stiffness. Against measured lattices, for 17 dopants in Si, Ge, diamond, GaAs, GaSb and two oxides, the median error in the strain over the dopants' density was 0.25 Å³, or 9%, with every sign right, which passed our check. In those oxides, Nb's in SrTiO₃ was 1% too large, and Sn's in In₂O₃ 37% too small. It has no layered host."}, {"for": ["V"], "about": "r²SCAN in VASP 6.6.1 (our patched build): the stress of an ordered supercell, relaxed at the undoped lattice, over the host's stiffness. Against measured lattices, for 17 dopants in Si, Ge, diamond, GaAs, GaSb and two oxides, the median error in the strain over the dopants' density was 0.25 Å³, or 9%, with every sign right, which passed our check. In those oxides, Nb's in SrTiO₃ was 1% too large, and Sn's in In₂O₃ 37% too small. It has no layered host. "}], "members": [{"member": "Be", "note": "It lowers its site's symmetry to the point group -42m. Another site or form lies close, and the other methods might prefer it. In HSE06, r²SCAN, TASK and LAK it has a moment. In HSE06, r²SCAN, TASK and LAK a band edge isn't well defined.", "r²SCAN": 3.09}, {"member": "B", "note": "In HSE06, TASK and LAK it has a moment. In HSE06, TASK and LAK its carriers are neither clearly free nor clearly bound. In HSE06, TASK and LAK a band edge isn't well defined. In r²SCAN it mixes so much with the band that its mass is rough.", "r²SCAN": 1.63}, {"member": "N", "r²SCAN": -0.98}, {"member": "O", "note": "It lowers its site's symmetry to the point group 3m. Another site or form lies close, and the other methods might prefer it.", "r²SCAN": -0.12}, {"member": "Mg", "note": "It lowers its site's symmetry to the point group 3m. Another site or form lies close, and the other methods might prefer it. In r²SCAN a band edge isn't well defined. In HSE06, TASK and LAK other states lie between the host's edges, so the cell's own gap is narrower.", "r²SCAN": 3.86}, {"member": "Al", "note": "In HSE06, r²SCAN, TASK and LAK it has a moment. In HSE06, r²SCAN, TASK and LAK a band edge isn't well defined.", "r²SCAN": 6.21}, {"member": "P", "r²SCAN": 3.88}, {"member": "S", "note": "In HSE06, r²SCAN, TASK and LAK its effect on the Fermi level is uncertain. In HSE06, r²SCAN, TASK and LAK it mixes so much with the band that its mass is rough.", "r²SCAN": 3.09}, {"member": "Ti", "note": "It lowers its site's symmetry to the point group 3m. In HSE06, r²SCAN, TASK and LAK a band edge isn't well defined.", "r²SCAN": 4.31}, {"member": "V", "note": "It lowers its site's symmetry to the point group 3m. In HSE06, r²SCAN, TASK and LAK it has a moment. In r²SCAN its carriers are neither clearly free nor clearly bound. In HSE06, r²SCAN, TASK and LAK a band edge isn't well defined.", "r²SCAN": 3.43}, {"member": "Mn", "note": "It lowers its site's symmetry to the point group m. Another site or form lies close, and the other methods might prefer it. In HSE06, r²SCAN, TASK and LAK it has a moment. In HSE06, r²SCAN, TASK and LAK a band edge isn't well defined.", "r²SCAN": 2.24}, {"member": "Zn", "note": "In HSE06, r²SCAN, TASK and LAK it has a moment. In HSE06, r²SCAN, TASK and LAK a band edge isn't well defined.", "r²SCAN": 5.02}, {"member": "Ga", "note": "In HSE06, r²SCAN, TASK and LAK it has a moment. In HSE06, r²SCAN, TASK and LAK a band edge isn't well defined.", "r²SCAN": 5.61}, {"member": "Ge", "note": "In HSE06, r²SCAN, TASK and LAK a band edge isn't well defined.", "r²SCAN": 5.65}, {"member": "As", "note": "In HSE06, r²SCAN, TASK and LAK its effect on the Fermi level is uncertain.", "r²SCAN": 4.95}, {"member": "Se", "note": "In r²SCAN and TASK its effect on the Fermi level is uncertain. In HSE06, r²SCAN, TASK and LAK it mixes so much with the band that its mass is rough.", "r²SCAN": 4.46}, {"member": "Cd", "note": "In HSE06, r²SCAN, TASK and LAK it has a moment. In r²SCAN, TASK and LAK its carriers are neither clearly free nor clearly bound. In TASK and LAK a band edge isn't well defined. In HSE06 other states lie between the host's edges, so the cell's own gap is narrower.", "r²SCAN": 6.54}, {"member": "In", "note": "In HSE06, r²SCAN, TASK and LAK it has a moment. In TASK and LAK a band edge isn't well defined.", "r²SCAN": 7.49}, {"member": "Sn", "note": "In HSE06, r²SCAN, TASK and LAK a band edge isn't well defined.", "r²SCAN": 8.0}, {"member": "Sb", "note": "In r²SCAN and TASK its effect on the Fermi level is uncertain.", "r²SCAN": 7.5}, {"member": "Te", "note": "In HSE06, r²SCAN, TASK and LAK it mixes so much with the band that its mass is rough.", "r²SCAN": 6.84}, {"member": "Tl", "note": "In HSE06, r²SCAN, TASK and LAK it has a moment. In HSE06, r²SCAN, TASK and LAK a band edge isn't well defined.", "r²SCAN": 7.69}, {"member": "Pb", "note": "In HSE06, r²SCAN, TASK and LAK a band edge isn't well defined.", "r²SCAN": 8.47}, {"member": "Bi", "note": "In HSE06, r²SCAN, TASK and LAK a band edge isn't well defined. In HSE06, r²SCAN, TASK and LAK it mixes so much with the band that its mass is rough.", "r²SCAN": 8.19}]}, {"quantity": "the Fermi level's depth into the conduction band, in eV", "methods_and_checks": ["Plane-wave PAW calculations in VASP 6.6.1 (our patched build) of ordered supercells with the undoped lattice, on r²SCAN's structures (with rVV10 in a layered host), with no spin–orbit coupling. Our own script unfolds their bands onto the host's. The rise of the absorption edge, or of the Fermi level over the valence edge, missed our check: for 10 donors in oxides and GaN, HSE06's was always above the measured one, by a median of 0.24 eV, or 82%, and the meta-GGAs' by 0.23 to 0.29 eV. It had the right order in 39 of the 41 pairs of one lab's samples that differ by over 0.05 eV. Between two shapes of cell, for 120 donors and acceptors in r²SCAN, the dopant's effect on the Fermi level differed by a median of 0.006 eV (2% of its depth), and for one in ten by over 0.04 eV (9%). Its effect on the mass differed by under 4% of the mass for nine in ten."], "members": [{"member": "N", "HSE06": 0.642, "TASK": 0.672, "LAK": 0.608}, {"member": "P", "HSE06": 0.625, "TASK": 0.648, "LAK": 0.58}, {"member": "S", "note": "In HSE06, r²SCAN, TASK and LAK its effect on the Fermi level is uncertain. In HSE06, r²SCAN, TASK and LAK it mixes so much with the band that its mass is rough.", "HSE06": 0.827, "TASK": 0.86, "LAK": 0.74}, {"member": "As", "note": "In HSE06, r²SCAN, TASK and LAK its effect on the Fermi level is uncertain.", "HSE06": 0.587, "TASK": 0.603, "LAK": 0.531}, {"member": "Se", "note": "In r²SCAN and TASK its effect on the Fermi level is uncertain. In HSE06, r²SCAN, TASK and LAK it mixes so much with the band that its mass is rough.", "TASK": 0.765}, {"member": "Sb", "note": "In r²SCAN and TASK its effect on the Fermi level is uncertain.", "TASK": 0.512}, {"member": "Te", "note": "In HSE06, r²SCAN, TASK and LAK it mixes so much with the band that its mass is rough."}, {"member": "Bi", "note": "In HSE06, r²SCAN, TASK and LAK a band edge isn't well defined. In HSE06, r²SCAN, TASK and LAK it mixes so much with the band that its mass is rough."}]}, {"quantity": "the electrons' optical mass, in free electron masses", "methods_and_checks": ["Plane-wave PAW calculations in VASP 6.6.1 (our patched build) of ordered supercells with the undoped lattice, on r²SCAN's structures (with rVV10 in a layered host), with no spin–orbit coupling. Our own script unfolds their bands onto the host's. The masses missed our check against measured plasma energies: for 10 pairs of host and dopant, HSE06's median error was 32%, and the meta-GGAs' 19 to 34%. In HSE06, Mo in In₂O₃ got no mass, and counts as a miss. P in Ge was within 1%, Sn in In₂O₃ about 10% too light, C in GaAs 45% too heavy, and Nb in SrTiO₃ 65% too light. Two labs' masses for Al in ZnO themselves differ by a factor of 1.8. Between two shapes of cell, for 120 donors and acceptors in r²SCAN, the dopant's effect on the Fermi level differed by a median of 0.006 eV (2% of its depth), and for one in ten by over 0.04 eV (9%). Its effect on the mass differed by under 4% of the mass for nine in ten."], "members": [{"member": "N", "HSE06": 0.357, "r²SCAN": 0.372, "TASK": 0.347, "LAK": 0.378}, {"member": "P", "HSE06": 0.355, "r²SCAN": 0.371, "TASK": 0.347, "LAK": 0.376}, {"member": "S", "note": "In HSE06, r²SCAN, TASK and LAK its effect on the Fermi level is uncertain. In HSE06, r²SCAN, TASK and LAK it mixes so much with the band that its mass is rough.", "HSE06": 0.385, "r²SCAN": 0.415, "TASK": 0.384, "LAK": 0.416}, {"member": "As", "note": "In HSE06, r²SCAN, TASK and LAK its effect on the Fermi level is uncertain.", "HSE06": 0.351, "r²SCAN": 0.368, "TASK": 0.343, "LAK": 0.371}, {"member": "Se", "note": "In r²SCAN and TASK its effect on the Fermi level is uncertain. In HSE06, r²SCAN, TASK and LAK it mixes so much with the band that its mass is rough.", "HSE06": 0.381, "r²SCAN": 0.411, "TASK": 0.38, "LAK": 0.411}, {"member": "Sb", "note": "In r²SCAN and TASK its effect on the Fermi level is uncertain.", "HSE06": 0.349, "r²SCAN": 0.368, "TASK": 0.343, "LAK": 0.37}, {"member": "Te", "note": "In HSE06, r²SCAN, TASK and LAK it mixes so much with the band that its mass is rough.", "HSE06": 0.385, "r²SCAN": 0.417, "TASK": 0.385, "LAK": 0.417}, {"member": "Bi", "note": "In HSE06, r²SCAN, TASK and LAK a band edge isn't well defined. In HSE06, r²SCAN, TASK and LAK it mixes so much with the band that its mass is rough.", "HSE06": 0.342, "r²SCAN": 0.36, "TASK": 0.335, "LAK": 0.36}], "agreement": {"margin": 0.03, "all methods": {"on_each_member's_sign": {"agree": 8, "disagree": 0}, "on_each_pair's_order": {"agree": 8, "disagree": 0, "too_close_to_tell": 20}}, "r²SCAN against HSE06": {"on_each_member's_sign": {"agree": 8, "disagree": 0}, "on_each_pair's_order": {"agree": 8, "disagree": 0, "too_close_to_tell": 20}, "mean_difference": 0.0221, "mean_absolute_difference_as_percent_of_the_mean_size": 6.1, "mean_absolute_difference_in_changes_between_members_as_percent_of_their_mean_size": null}, "TASK against HSE06": {"on_each_member's_sign": {"agree": 8, "disagree": 0}, "on_each_pair's_order": {"agree": 8, "disagree": 0, "too_close_to_tell": 20}, "mean_difference": -0.00512, "mean_absolute_difference_as_percent_of_the_mean_size": 1.4, "mean_absolute_difference_in_changes_between_members_as_percent_of_their_mean_size": null}, "LAK against HSE06": {"on_each_member's_sign": {"agree": 8, "disagree": 0}, "on_each_pair's_order": {"agree": 8, "disagree": 0, "too_close_to_tell": 20}, "mean_difference": 0.0242, "mean_absolute_difference_as_percent_of_the_mean_size": 6.7, "mean_absolute_difference_in_changes_between_members_as_percent_of_their_mean_size": null}}}, {"quantity": "the electrons' optical mass over that of the undoped host's rigid bands with as many, less one, in %", "methods_and_checks": ["Plane-wave PAW calculations in VASP 6.6.1 (our patched build) of ordered supercells with the undoped lattice, on r²SCAN's structures (with rVV10 in a layered host), with no spin–orbit coupling. Our own script unfolds their bands onto the host's. Between two shapes of cell, for 120 donors and acceptors in r²SCAN, the dopant's effect on the Fermi level differed by a median of 0.006 eV (2% of its depth), and for one in ten by over 0.04 eV (9%). Its effect on the mass differed by under 4% of the mass for nine in ten."], "members": [{"member": "N", "HSE06": -1.0, "r²SCAN": 0.0, "TASK": 0.0, "LAK": 0.0}, {"member": "P", "HSE06": -2.0, "r²SCAN": 0.0, "TASK": 0.0, "LAK": -1.0}, {"member": "S", "note": "In HSE06, r²SCAN, TASK and LAK its effect on the Fermi level is uncertain. In HSE06, r²SCAN, TASK and LAK it mixes so much with the band that its mass is rough.", "HSE06": -4.0, "r²SCAN": 1.0, "TASK": 0.0, "LAK": -1.0}, {"member": "As", "note": "In HSE06, r²SCAN, TASK and LAK its effect on the Fermi level is uncertain.", "HSE06": -3.0, "r²SCAN": -1.0, "TASK": -1.0, "LAK": -2.0}, {"member": "Se", "note": "In r²SCAN and TASK its effect on the Fermi level is uncertain. In HSE06, r²SCAN, TASK and LAK it mixes so much with the band that its mass is rough.", "HSE06": -5.0, "r²SCAN": 0.0, "TASK": -1.0, "LAK": -2.0}, {"member": "Sb", "note": "In r²SCAN and TASK its effect on the Fermi level is uncertain.", "HSE06": -3.0, "r²SCAN": -1.0, "TASK": -1.0, "LAK": -2.0}, {"member": "Te", "note": "In HSE06, r²SCAN, TASK and LAK it mixes so much with the band that its mass is rough.", "HSE06": -4.0, "r²SCAN": 1.0, "TASK": 0.0, "LAK": 0.0}, {"member": "Bi", "note": "In HSE06, r²SCAN, TASK and LAK a band edge isn't well defined. In HSE06, r²SCAN, TASK and LAK it mixes so much with the band that its mass is rough.", "HSE06": -6.0, "r²SCAN": -3.0, "TASK": -3.0, "LAK": -5.0}], "agreement": {"margin": 8.0, "all methods": {"on_each_member's_sign": {"agree": 0, "disagree": 0, "too_close_to_tell": 8}, "on_each_pair's_order": {"agree": 0, "disagree": 0, "too_close_to_tell": 28}}, "r²SCAN against HSE06": {"on_each_member's_sign": {"agree": 0, "disagree": 0, "too_close_to_tell": 8}, "on_each_pair's_order": {"agree": 0, "disagree": 0, "too_close_to_tell": 28}, "mean_difference": 3.12, "mean_absolute_difference_as_percent_of_the_mean_size": null, "mean_absolute_difference_in_changes_between_members_as_percent_of_their_mean_size": null}, "TASK against HSE06": {"on_each_member's_sign": {"agree": 0, "disagree": 0, "too_close_to_tell": 8}, "on_each_pair's_order": {"agree": 0, "disagree": 0, "too_close_to_tell": 28}, "mean_difference": 2.75, "mean_absolute_difference_as_percent_of_the_mean_size": null, "mean_absolute_difference_in_changes_between_members_as_percent_of_their_mean_size": null}, "LAK against HSE06": {"on_each_member's_sign": {"agree": 0, "disagree": 0, "too_close_to_tell": 8}, "on_each_pair's_order": {"agree": 0, "disagree": 0, "too_close_to_tell": 28}, "mean_difference": 1.88, "mean_absolute_difference_as_percent_of_the_mean_size": null, "mean_absolute_difference_in_changes_between_members_as_percent_of_their_mean_size": null}}}, {"quantity": "the scattering potential for electrons, in eV Å³", "methods_and_checks": ["Plane-wave PAW calculations in VASP 6.6.1 (our patched build) of ordered supercells with the undoped lattice, on r²SCAN's structures (with rVV10 in a layered host), with no spin–orbit coupling. Our own script unfolds their bands onto the host's. The array folds host states near the conduction edge onto each other, and the dopant's self-consistent potential mixes them. The scattering potential is the root-mean-square matrix element between those that first become nearly level, about 0.00 eV from the edge and 1.44 Å⁻¹ apart, times the cell's volume. Where a second band is nearly level at the same wavevector, the mean includes the element with it too, which may be zero by symmetry. In the Born approximation the rate of scattering between them goes as its square. It isn't a mobility, and says nothing of scattering between other states. It's left out where the dopant mixes them strongly with further levels. It hasn't been checked against measurements."], "members": [{"member": "N", "HSE06": 52.0, "r²SCAN": 37.0, "TASK": 40.0, "LAK": 41.0}, {"member": "O", "note": "It lowers its site's symmetry to the point group 3m. Another site or form lies close, and the other methods might prefer it.", "HSE06": 170.0, "r²SCAN": 140.0, "TASK": 150.0, "LAK": 160.0}, {"member": "P", "HSE06": 77.0, "r²SCAN": 61.0, "TASK": 70.0, "LAK": 76.0}, {"member": "S", "note": "In HSE06, r²SCAN, TASK and LAK its effect on the Fermi level is uncertain. In HSE06, r²SCAN, TASK and LAK it mixes so much with the band that its mass is rough.", "HSE06": 140.0, "r²SCAN": 110.0, "TASK": 130.0, "LAK": 140.0}, {"member": "Ge", "note": "In HSE06, r²SCAN, TASK and LAK a band edge isn't well defined.", "HSE06": 59.0, "r²SCAN": 60.0, "TASK": 68.0, "LAK": 70.0}, {"member": "As", "note": "In HSE06, r²SCAN, TASK and LAK its effect on the Fermi level is uncertain.", "HSE06": 110.0, "r²SCAN": 91.0, "TASK": 110.0, "LAK": 110.0}, {"member": "Se", "note": "In r²SCAN and TASK its effect on the Fermi level is uncertain. In HSE06, r²SCAN, TASK and LAK it mixes so much with the band that its mass is rough.", "HSE06": 180.0, "r²SCAN": 150.0, "TASK": 170.0, "LAK": 180.0}, {"member": "Cd", "note": "In HSE06, r²SCAN, TASK and LAK it has a moment. In r²SCAN, TASK and LAK its carriers are neither clearly free nor clearly bound. In TASK and LAK a band edge isn't well defined. In HSE06 other states lie between the host's edges, so the cell's own gap is narrower.", "r²SCAN": 90.0}, {"member": "Sn", "note": "In HSE06, r²SCAN, TASK and LAK a band edge isn't well defined.", "HSE06": 90.0, "r²SCAN": 92.0, "TASK": 110.0, "LAK": 110.0}, {"member": "Sb", "note": "In r²SCAN and TASK its effect on the Fermi level is uncertain.", "HSE06": 140.0, "r²SCAN": 130.0, "TASK": 150.0, "LAK": 160.0}, {"member": "Te", "note": "In HSE06, r²SCAN, TASK and LAK it mixes so much with the band that its mass is rough.", "HSE06": 210.0, "r²SCAN": 180.0, "TASK": 210.0, "LAK": 210.0}, {"member": "Bi", "note": "In HSE06, r²SCAN, TASK and LAK a band edge isn't well defined. In HSE06, r²SCAN, TASK and LAK it mixes so much with the band that its mass is rough.", "HSE06": 180.0, "r²SCAN": 170.0, "TASK": 200.0, "LAK": 200.0}], "agreement": {"margin": 10.0, "all methods": {"on_each_member's_sign": {"agree": 11, "disagree": 0}, "on_each_pair's_order": {"agree": 46, "disagree": 0, "too_close_to_tell": 9}}, "HSE06 against r²SCAN": {"on_each_member's_sign": {"agree": 11, "disagree": 0}, "on_each_pair's_order": {"agree": 46, "disagree": 0, "too_close_to_tell": 9}, "mean_difference": 17.0, "mean_absolute_difference_as_percent_of_the_mean_size": 15.8, "mean_absolute_difference_in_changes_between_members_as_percent_of_their_mean_size": 24.9}, "TASK against r²SCAN": {"on_each_member's_sign": {"agree": 11, "disagree": 0}, "on_each_pair's_order": {"agree": 50, "disagree": 0, "too_close_to_tell": 5}, "mean_difference": 17.0, "mean_absolute_difference_as_percent_of_the_mean_size": 15.3, "mean_absolute_difference_in_changes_between_members_as_percent_of_their_mean_size": 17.8}, "LAK against r²SCAN": {"on_each_member's_sign": {"agree": 11, "disagree": 0}, "on_each_pair's_order": {"agree": 50, "disagree": 0, "too_close_to_tell": 5}, "mean_difference": 21.5, "mean_absolute_difference_as_percent_of_the_mean_size": 19.3, "mean_absolute_difference_in_changes_between_members_as_percent_of_their_mean_size": 18.6}}}]}